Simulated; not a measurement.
{"formula": "Zn3Ga3Al", "space_group": "P6_3/m", "property": "orbital make-up of the electronic states", "method": {"name": "r²SCAN, with Löwdin's projections of the states", "program": "our DFT code", "known_error": "In our tests on 61 crystals, our DFT code and VASP agreed within 0.05 eV on a centre and 1 point on a share nine times in ten, but another choice of orbitals often changes a share by 10 to 60% of itself, and typically moves a centre by 0.1 eV, or by 0.3 for an early metal's d and 0.7 for a metal's p."}, "notes": ["Our DFT code projects the states on free atoms' orbitals, made orthogonal by Löwdin's method, and our own script averages over energy, so counts and shares are approximate.", "A shell's centre is the mean energy of the middle 80% of its filled states, over all its element's atoms, and its marks are the means around their 10% and 90% points. Its count includes its share of the bonds, so a formally empty shell has one too.", "In our tests against measurement (in arXiv:1505.05245 and arXiv:2007.11150), r²SCAN put the d states of Zn and Cd 1.6 to 3.2 eV too high.", "Energies are from the Fermi level, and states are counted down to −17 eV. A shell may have gaps between its marks, so its centre is a mean and needn't be a level. Weight in a distant band can pull a mark far out, and the centre too.", "Densities of states are of both spins, and are converged to about 5%, except beside narrow peaks and in dips. Those at the Fermi level are averaged over about 0.1 eV, so beside a steep edge they take in its tail.", "The rest of the states lies in shells that aren't named, such as most elements' outer s, or in no orbital, as between the atoms. Most metals' empty p shells aren't projected on, so their neighbours' counts and shares take in part of that weight."], "structure": {"cell": {"a": 7.391, "c": 4.78}, "sites": [["Zn", "6h", 0.0564, 0.2347, 0.25], ["Ga", "6h", 0.4667, 0.3719, 0.25], ["Al", "2c", "1/3", "2/3", 0.25]], "relaxed_in": "r²SCAN", "starting_structure": "a calculated one from the Alexandria database"}, "values": {"filled_shells": {"Zn 3d": {"electrons_per_atom": 10.0, "centre_eV": -7.91, "lower_mark_eV": -8.4, "upper_mark_eV": -7.5}, "Ga 4s": {"electrons_per_atom": 1.3, "centre_eV": -5.71, "lower_mark_eV": -10.3, "upper_mark_eV": -1.0}, "Ga 4p": {"electrons_per_atom": 2.3, "centre_eV": -4.47, "lower_mark_eV": -9.1, "upper_mark_eV": -0.9}, "Al 3p": {"electrons_per_atom": 2.1, "centre_eV": -4.84, "lower_mark_eV": -9.7, "upper_mark_eV": -0.9}}, "states_at_the_fermi_level_per_eV_per_atom": 0.35, "mean_states_per_eV_per_atom_in_ranges_from_the_fermi_level": {"−1.5 to 0 eV": 0.32, "−0.3 to 0 eV": 0.34, "0 to 0.3 eV": 0.34, "0 to 1.5 eV": 0.36}, "shares_at_the_fermi_level_percent": {"Ga 4p": 37, "Ga 4s": 15, "Al 3p": 10, "Zn 3d": 1, "the rest": 36}, "states_at_the_fermi_level_per_eV_per_atom_of_its_element": {"Zn 3d": 0.011, "Ga 4s": 0.12, "Ga 4p": 0.3, "Al 3p": 0.25}}, "ground_state": {"method": "r²SCAN", "program": "our DFT code", "energy_above_hull_meV_per_atom": 126, "magnetic_order": "none"}, "notes_on_the_results": {"notes": ["Within 1.5 eV of the Fermi level the density of states, per eV and atom and averaged over about 0.1 eV, is highest (0.42) at the upper end of that range. Within 1.5 eV of the Fermi level it is lowest (0.28) at −0.35 eV."]}, "run_times": {"this_property": ["Our DFT code, r²SCAN single point with density of states (14 atoms, 288 k-points, 1,400-point k-mesh for the density of states): 17 s on 16 vCPUs (AMD EPYC)."]}}